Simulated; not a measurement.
{"series": "CH3C(CH)CHC(CH2)CH3*, on the clean faces of conductors", "what_changes": "the face", "about": "These values are gathered from the members' own records, and the series may have further members that aren't given here. A pair of members is compared in the methods that have both. The methods disagree on it if two put it in opposite orders, each by more than any stated margin, and it's otherwise too close to tell if one is within that margin. Signs are counted likewise. A percentage is null where the mean size is within the margin. Agreement between methods doesn't show that they're right.", "quantities": [{"quantity": "the energy of 7 CH4(g) → CH3C(CH)CHC(CH2)CH3* + 9 H2(g), in eV", "methods_and_checks": ["Plane-wave PAW DFT. rev-vdW-DF2 made the structures and vibrations, from starts that learned potentials proposed, and r²SCAN+rVV10, optB88-vdW and RPBE are single points on those structures. optB88-vdW is close kin to rev-vdW-DF2, so their agreement shows little, and RPBE has no dispersion, so it binds large fragments too weakly. A star marks what is adsorbed. Each fragment is alone in its cell on a clean face, where a film that grows is crowded and rough. Energies are electronic, with no zero-point energy unless they say so. Against 9 binding energies of H, O and small molecules on Ru, Rh and Ir, derived from measurements, the mean absolute error was 0.33 eV (29% of the mean size) in rev-vdW-DF2, 0.49 (43%) in r²SCAN+rVV10, 0.33 (29%) in optB88-vdW and 0.29 (25%) in RPBE. In rev-vdW-DF2, all of them were too strong. RPBE's error is mostly that of NH₃ and two alkanes, which it binds too weakly or not at all. In rev-vdW-DF2, 7 differences between them of over 0.2 eV (0.61 on average) were 25% off, and 100% had the right sign. So rev-vdW-DF2 missed our pass mark (0.2 eV and 25%, with differences under 50% off and 85% right in sign). Trends between faces are barely tested. No measured case had a halogen, a precursor or a large ligand, or was on Mo or a compound."], "members": [{"member": "Ru(0001)", "rev-vdW-DF2": 4.12, "r²SCAN+rVV10": 4.57, "optB88-vdW": 4.33, "RPBE": 7.02}, {"member": "Ru(10-15)", "rev-vdW-DF2": 4.16, "r²SCAN+rVV10": 4.6, "optB88-vdW": 4.35, "RPBE": 6.93}], "agreement": {"margin": 0.05, "all methods but RPBE": {"on_each_member's_sign": {"agree": 2, "disagree": 0}, "on_each_pair's_order": {"agree": 0, "disagree": 0, "too_close_to_tell": 1}}, "all methods": {"on_each_member's_sign": {"agree": 2, "disagree": 0}, "on_each_pair's_order": {"agree": 0, "disagree": 0, "too_close_to_tell": 1}}, "r²SCAN+rVV10 against rev-vdW-DF2": {"on_each_member's_sign": {"agree": 2, "disagree": 0}, "on_each_pair's_order": {"agree": 0, "disagree": 0, "too_close_to_tell": 1}, "mean_difference": 0.445, "mean_absolute_difference_as_percent_of_the_mean_size": 10.7, "mean_absolute_difference_in_changes_between_members_as_percent_of_their_mean_size": null}, "optB88-vdW against rev-vdW-DF2": {"on_each_member's_sign": {"agree": 2, "disagree": 0}, "on_each_pair's_order": {"agree": 0, "disagree": 0, "too_close_to_tell": 1}, "mean_difference": 0.2, "mean_absolute_difference_as_percent_of_the_mean_size": 4.8, "mean_absolute_difference_in_changes_between_members_as_percent_of_their_mean_size": null}, "RPBE against rev-vdW-DF2": {"on_each_member's_sign": {"agree": 2, "disagree": 0}, "on_each_pair's_order": {"agree": 0, "disagree": 0, "too_close_to_tell": 1}, "mean_difference": 2.83, "mean_absolute_difference_as_percent_of_the_mean_size": 68.5, "mean_absolute_difference_in_changes_between_members_as_percent_of_their_mean_size": null}}}]}